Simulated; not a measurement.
{"formula": "Hf3N4", "space_group": "Fd-3m", "property": "electronic permittivity and Born charges", "method": {"name": "HSE06 perturbation theory, with the ions held, on the structure from r²SCAN", "program": "dft", "known_error": "In our tests of HSE06 on 19 crystals without moments, the electronic permittivity was typically 2% from the measured one, and at worst 35% too low."}, "notes": ["The indices and the reflectance, at normal incidence, hold well below the gap and above the vibrations, and the polarisability is by Clausius and Mossotti's relation.", "Tensors have x along a and y in the plane of a and b, and a Born tensor is that of the atom at its site's listed position, with a row for each direction of the field. An element's sites are numbered in the structure's order.", "The structure's stability wasn't tested in HSE06.", "The values leave out spin–orbit coupling.", "The remaining notes are on the crystal's structure and ground state.", "The gap in r²SCAN is typically 20 to 30% too narrow, by our tests."], "caution": "Some of these results are doubtful; see the notes after them.", "structure": {"origin_choice": 2, "cell": {"a": 9.042}, "sites": [["Hf", "8a", 0.125, 0.125, 0.125], ["Hf", "16d", 0.5, 0.5, 0.5], ["N", "32e", 0.2577, 0.2577, 0.2577]], "relaxed_in": "r²SCAN", "starting_structure": "a calculated one from the Alexandria database"}, "values": {"electronic_permittivity": 7.23, "refractive_index": 2.69, "principal_refractive_indices": [2.689, 2.689, 2.689], "birefringence": 0.0, "reflectance_below_the_gap": 0.21, "electronic_polarisability_Å3_per_formula_unit": 14.9, "electronic_permittivity_tensor": [[7.23, 0, 0], [0, 7.23, 0], [0, 0, 7.23]], "born_charges_e": [{"site": "Hf1", "mean": 4.76}, {"site": "Hf2", "mean": 5.56, "tensor": [[5.56, 0.63, 0.63], [0.63, 5.56, 0.63], [0.63, 0.63, 5.56]]}, {"site": "N", "mean": -3.97, "tensor": [[-3.97, -0.33, -0.33], [-0.33, -3.97, -0.33], [-0.33, -0.33, -3.97]]}]}, "ground_state": {"method": "r²SCAN", "program": "dft", "energy_above_hull_meV_per_atom": 17, "magnetic_order": "none"}, "notes_on_the_results": {"notes": ["Where the gap without exact exchange is narrow or closed, as it is here, HSE06's electronic permittivity can be far off.", "The remaining notes are on the crystal's structure and ground state.", "The crystal lies 17 meV per atom above another structure of this formula, one from OQMD in space group C2/m."]}, "run_times": {"this_property": ["HSE06 single point (14 atoms, 4×4×4 k-mesh): 20 s on 16 vCPUs (AMD EPYC).", "HSE06 DFPT permittivity and Born charges with their ground state (14 atoms, 4×4×4 k-mesh, further k-points of its own for the field's response): 87 s on 32 vCPUs (AMD EPYC).", "Together these used 52 vCPU-minutes."]}}